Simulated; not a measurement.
{"formula": "BaMo(PO4)2", "space_group": "P-1", "property": "infrared spectrum", "method": {"name": "r²SCAN+U (U = 2.7 eV on Mo), from the harmonic vibrations at Γ and the Born charges, with those charges from Berry phases, and with the electronic permittivity in HSE06", "program": "dft", "known_error": "In our tests of r²SCAN on 200 measured infrared and Raman lines of 41 crystals, half of the frequencies were within 1.6% and nine in ten within 7%, soft ones worst, but no intensity was compared with a measurement; none of those tests was on a magnet."}, "notes": ["In our tests HSE06's electronic permittivity was 5% below the measured one in MnO, and 7 to 25% below PBEsol+U's in four oxides.", "By symmetry, the optical modes are 15Ag, seen in Raman spectra alone; and 18Au, seen in infrared spectra alone.", "The lines are at their harmonic, transverse frequencies. Stability away from Γ wasn't calculated. Intensities are areas, averaged over directions and for a mole of the formula as it's written. A relative one has the largest as 100, and is null where symmetry forbids the line. Only the main shares of the kinetic energy are given. A line with no motion named may still stretch bonds.", "The remaining notes are on the crystal's structure and ground state.", "The gap in r²SCAN+U may be too narrow, but a U on Mo or W can also open a gap in a crystal that is really a metal.", "r²SCAN+U can choose the wrong magnetic order, or give one to a crystal that really has none.", "With a U, an order of the d orbitals can distort a crystal far more than it really does."], "caution": "Some of these results are doubtful; see the notes after them.", "structure": {"cell": {"a": 4.881, "b": 4.901, "c": 7.862, "alpha": 85.58, "beta": 86.2, "gamma": 65.49}, "sites": [["Ba", "1a", 0, 0, 0], ["Mo", "1b", 0, 0, 0.5], ["P", "2i", 0.3691, 0.3729, 0.2896], ["O", "2i", 0.2295, 0.2437, 0.4383], ["O", "2i", 0.2504, 0.714, 0.3097], ["O", "2i", 0.2833, 0.7744, 0.6886], ["O", "2i", 0.3079, 0.3168, 0.1127]], "relaxed_in": "r²SCAN+U (U = 2.7 eV on Mo)", "starting_structure": "a measured one from the Crystallography Open Database"}, "values": {"infrared_active_lines": 18, "strongest_line_cm-1": 919, "its_intensity_km_per_mol": 3138, "total_intensity_km_per_mol": 11909, "highest_polar_longitudinal_frequency_cm-1": 1181, "lines": [{"frequency_cm-1": 61, "symmetry": "Au", "relative_intensity": 3, "raman_active": false, "kinetic_energy": "Ba 60%, O 26%"}, {"frequency_cm-1": 69, "symmetry": "Au", "relative_intensity": 1, "raman_active": false, "kinetic_energy": "Ba 66%, Mo 16%"}, {"frequency_cm-1": 104, "symmetry": "Ag", "relative_intensity": null, "raman_active": true, "kinetic_energy": "O 99%", "motion": "turns PO₄ groups"}, {"frequency_cm-1": 128, "symmetry": "Au", "relative_intensity": 2, "raman_active": false, "kinetic_energy": "O 80%", "motion": "turns PO₄ groups"}, {"frequency_cm-1": 139, "symmetry": "Au", "relative_intensity": 6, "raman_active": false, "kinetic_energy": "Ba 57%, O 31%"}, {"frequency_cm-1": 159, "symmetry": "Ag", "relative_intensity": null, "raman_active": true, "kinetic_energy": "O 77%, P 23%", "motion": "shifts PO₄ groups"}, {"frequency_cm-1": 186, "symmetry": "Au", "relative_intensity": 3, "raman_active": false, "kinetic_energy": "O 68%, Mo 19%", "motion": "turns PO₄ groups"}, {"frequency_cm-1": 196, "symmetry": "Ag", "relative_intensity": null, "raman_active": true, "kinetic_energy": "O 75%, P 25%", "motion": "shifts PO₄ groups"}, {"frequency_cm-1": 212, "symmetry": "Ag", "relative_intensity": null, "raman_active": true, "kinetic_energy": "O 73%, P 27%", "motion": "shifts PO₄ groups"}, {"frequency_cm-1": 222, "symmetry": "Au", "relative_intensity": 2, "raman_active": false, "kinetic_energy": "O 91%", "motion": "turns PO₄ groups"}, {"frequency_cm-1": 254, "symmetry": "Ag", "relative_intensity": null, "raman_active": true, "kinetic_energy": "O 100%", "motion": "turns PO₄ groups"}, {"frequency_cm-1": 284, "symmetry": "Au", "relative_intensity": 22, "raman_active": false, "kinetic_energy": "O 50%, Mo 45%"}, {"frequency_cm-1": 297, "symmetry": "Au", "relative_intensity": 16, "raman_active": false, "kinetic_energy": "Mo 53%, O 40%"}, {"frequency_cm-1": 357, "symmetry": "Ag", "relative_intensity": null, "raman_active": true, "kinetic_energy": "O 83%, P 17%"}, {"frequency_cm-1": 396, "symmetry": "Au", "relative_intensity": 3, "raman_active": false, "kinetic_energy": "O 69%, Mo 25%", "motion": "bends PO₄ groups"}, {"frequency_cm-1": 421, "symmetry": "Au", "relative_intensity": 16, "raman_active": false, "kinetic_energy": "O 72%, Mo 26%"}, {"frequency_cm-1": 421, "symmetry": "Ag", "relative_intensity": null, "raman_active": true, "kinetic_energy": "O 99%", "motion": "bends PO₄ groups"}, {"frequency_cm-1": 441, "symmetry": "Au", "relative_intensity": 9, "raman_active": false, "kinetic_energy": "O 95%", "motion": "bends PO₄ groups"}, {"frequency_cm-1": 463, "symmetry": "Ag", "relative_intensity": null, "raman_active": true, "kinetic_energy": "O 99%", "motion": "bends PO₄ groups"}, {"frequency_cm-1": 517, "symmetry": "Au", "relative_intensity": 9, "raman_active": false, "kinetic_energy": "O 71%, P 29%", "motion": "bends PO₄ groups"}, {"frequency_cm-1": 524, "symmetry": "Ag", "relative_intensity": null, "raman_active": true, "kinetic_energy": "O 71%, P 29%", "motion": "bends PO₄ groups"}, {"frequency_cm-1": 568, "symmetry": "Ag", "relative_intensity": null, "raman_active": true, "kinetic_energy": "O 63%, P 37%", "motion": "bends PO₄ groups"}, {"frequency_cm-1": 580, "symmetry": "Au", "relative_intensity": 1, "raman_active": false, "kinetic_energy": "O 59%, P 34%", "motion": "bends PO₄ groups"}, {"frequency_cm-1": 651, "symmetry": "Au", "relative_intensity": 11, "raman_active": false, "kinetic_energy": "O 65%, P 29%", "motion": "bends PO₄ groups"}, {"frequency_cm-1": 656, "symmetry": "Ag", "relative_intensity": null, "raman_active": true, "kinetic_energy": "O 74%, P 26%", "motion": "bends PO₄ groups"}, {"frequency_cm-1": 897, "symmetry": "Ag", "relative_intensity": null, "raman_active": true, "kinetic_energy": "O 65%, P 35%", "motion": "stretches P–O antisymmetrically"}, {"frequency_cm-1": 919, "symmetry": "Au", "relative_intensity": 100, "raman_active": false, "kinetic_energy": "O 65%, P 35%", "motion": "stretches P–O antisymmetrically"}, {"frequency_cm-1": 974, "symmetry": "Au", "relative_intensity": 97, "raman_active": false, "kinetic_energy": "O 62%, P 38%", "motion": "stretches P–O antisymmetrically"}, {"frequency_cm-1": 1002, "symmetry": "Au", "relative_intensity": 24, "raman_active": false, "kinetic_energy": "O 96%", "motion": "stretches P–O"}, {"frequency_cm-1": 1005, "symmetry": "Ag", "relative_intensity": null, "raman_active": true, "kinetic_energy": "O 72%, P 28%", "motion": "stretches P–O antisymmetrically"}, {"frequency_cm-1": 1026, "symmetry": "Ag", "relative_intensity": null, "raman_active": true, "kinetic_energy": "O 91%", "motion": "stretches P–O"}, {"frequency_cm-1": 1095, "symmetry": "Au", "relative_intensity": 54, "raman_active": false, "kinetic_energy": "O 58%, P 42%", "motion": "stretches P–O antisymmetrically"}, {"frequency_cm-1": 1177, "symmetry": "Ag", "relative_intensity": null, "raman_active": true, "kinetic_energy": "O 58%, P 42%", "motion": "stretches P–O antisymmetrically"}]}, "ground_state": {"method": "r²SCAN+U", "program": "dft", "energy_above_hull_meV_per_atom": 0, "magnetic_order": "antiferromagnetic"}, "notes_on_the_results": {"notes": ["The second strongest line, at 974 cm⁻¹, is 97% as strong as the strongest, so a small error could make them change places.", "The Born charges, as means over directions and each element's atoms, are 2.79 for Ba, 4.94 for Mo, 4.10 for P and −1.99 for O.", "The remaining notes are on the crystal's structure and ground state.", "The crystal's relaxation began in space group C2/m with 12 atoms in the primitive cell, and didn't keep that symmetry."]}, "run_times": {"this_property": ["r²SCAN+U finite-difference Γ-point phonons with their ground state (24 atoms, 54 k-points, spin-polarised): 77 min on 16 vCPUs (AMD EPYC).", "r²SCAN+U single point with Berry-phase polarisation, 37 runs (24 atoms, 96 k-points, spin-polarised): 89 s to 2.9 min each on 16 vCPUs, summing to 85 min.", "HSE06 single point (24 atoms, 16 k-points, spin-polarised): 4.0 min on 16 vCPUs (AMD EPYC).", "HSE06 DFPT permittivity and Born charges with their ground state (24 atoms, 16 k-points, spin-polarised): 21 min on 32 vCPUs (AMD EPYC).", "Together these used 55 vCPU-hours."]}}